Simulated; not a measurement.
{"formula": "Nb3Co4Ga2", "space_group": "P-3m1", "property": "orbital make-up of the electronic states", "method": {"name": "r²SCAN, with Löwdin's projections of the states", "program": "our DFT code", "known_error": "In our tests on 61 crystals, our DFT code and VASP agreed within 0.05 eV on a centre and 1 point on a share nine times in ten, but another choice of orbitals often changes a share by 10 to 60% of itself, and typically moves a centre by 0.1 eV, or by 0.3 for an early metal's d and 0.7 for a metal's p."}, "notes": ["Our DFT code projects the states on free atoms' orbitals, made orthogonal by Löwdin's method, and our own script averages over energy, so counts and shares are approximate.", "A shell's centre is the mean energy of the middle 80% of its filled states, over all its element's atoms, and its marks are the means around their 10% and 90% points. Its count includes its share of the bonds, so a formally empty shell has one too.", "Energies are from the Fermi level, and states are counted down to −12 eV, or −17 for Nb 4d, Ga 4s and Ga 4p. A shell may have gaps between its marks, so its centre is a mean and needn't be a level. Weight in a distant band can pull a mark far out, and the centre too.", "Densities of states are of both spins, and are converged to about 5%, except beside narrow peaks and in dips. Those at the Fermi level are averaged over about 0.1 eV, so beside a steep edge they take in its tail.", "The rest of the states lies in shells that aren't named, such as most elements' outer s, or in no orbital, as between the atoms. Most metals' empty p shells aren't projected on, so their neighbours' counts and shares take in part of that weight.", "The remaining notes are on the crystal's structure and ground state.", "r²SCAN puts the magnetic metals Cr, Fe and Co too low in energy beside many of their compounds, so one that has been made can seem unstable, most of all where that element is among its competing phases.", "r²SCAN can give a metal moments that are too large, or that the real one lacks, and can choose the wrong order."], "values": {"filled_shells": {"Nb 4d": {"electrons_per_atom": 4.4, "centre_eV": -2.82, "lower_mark_eV": -5.4, "upper_mark_eV": -0.7}, "Co 3d": {"electrons_per_atom": 7.8, "centre_eV": -2.39, "lower_mark_eV": -4.0, "upper_mark_eV": -0.9}, "Ga 4s": {"electrons_per_atom": 1.1, "centre_eV": -7.76, "lower_mark_eV": -9.0, "upper_mark_eV": -3.5}, "Ga 4p": {"electrons_per_atom": 2.6, "centre_eV": -3.6, "lower_mark_eV": -5.7, "upper_mark_eV": -1.1}}, "states_at_the_fermi_level_per_eV_per_atom": 0.41, "mean_states_per_eV_per_atom_in_ranges_from_the_fermi_level": {"−1.5 to 0 eV": 0.87, "−0.3 to 0 eV": 0.51, "0 to 0.3 eV": 0.38, "0 to 1.5 eV": 0.71}, "shares_at_the_fermi_level_percent": {"Nb 4d": 50, "Co 3d": 35, "Ga 4p": 7, "Ga 4s": 1, "the rest": 6}, "states_at_the_fermi_level_per_eV_per_atom_of_its_element": {"Nb 4d": 0.61, "Co 3d": 0.33, "Ga 4s": 0.021, "Ga 4p": 0.14}}, "structure": {"cell": {"a": 4.235, "c": 7.928}, "sites": [["Nb", "1a", 0, 0, 0], ["Nb", "2d", "1/3", "2/3", 0.4202], ["Co", "2c", 0, 0, 0.3331], ["Co", "2d", "1/3", "2/3", 0.1007], ["Ga", "2d", "1/3", "2/3", 0.7825]], "relaxed_in": "r²SCAN", "starting_structure": "a calculated one from the Alexandria database"}, "ground_state": {"method": "r²SCAN", "program": "our DFT code", "energy_above_hull_meV_per_atom": 96, "magnetic_order": "ferromagnetic"}, "notes_on_the_results": {"notes": ["Within 1.5 eV of the Fermi level the density of states, per eV and atom and averaged over about 0.1 eV, is highest (1.47) at −1.40 eV. Within 1.5 eV of the Fermi level it is lowest (0.37) at +0.30 eV."]}, "run_times": {"this_property": ["Our DFT code, r²SCAN single point with density of states (9 atoms, 500 k-points, 2,916-point k-mesh for the density of states, spin-polarised): 85 s on 16 vCPUs (Intel Xeon)."]}}